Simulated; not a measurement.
{"formula": "TlNpI6", "space_group": "C2/m", "property": "Bader charges", "method": {"name": "r²SCAN+rVV10, with Bader's analysis of the density", "program": "our DFT code", "known_error": "In our tests on over 100 crystals, our DFT code's and VASP's mean charges of an element differed by 0.01 e in the median, and by about 0.3 e at most, in perchlorates, where our DFT code's match a calculation with all the electrons."}, "notes": ["A Bader charge is not an oxidation state: in a salt it's usually smaller, and in an alloy it also counts how the atoms share the space.", "Our own script averages the atoms' charges, and gives any maximum of the density on a bond between two like atoms of a non-metal or metalloid to those atoms.", "The values leave out spin–orbit coupling.", "The remaining notes are on the crystal's structure and ground state.", "A partly filled 5f shell has several states in r²SCAN, and a calculation can end in one that is up to 0.1 eV per atom above the lowest, with another gap and another ranking of the magnetic orders.", "The ground state's moments on neptunium are the spins alone, without the orbital moments that spin–orbit coupling brings. The real moments on neptunium, and their order, may be quite different, or they may vanish.", "r²SCAN+rVV10 can choose the wrong magnetic order, or give one to a crystal that really has none."], "values": {"mean_charges_e": {"Tl": 0.63, "Np": 1.85, "I": -0.41}, "mean_basin_volumes_Å3": {"Tl": 31.6, "Np": 20.5, "I": 50.2}}, "structure": {"cell": {"a": 7.986, "b": 12.225, "c": 7.593, "beta": 106.15}, "sites": [["Tl", "2a", 0, 0, 0], ["Np", "2d", 0, 0.5, 0.5], ["I", "4i", 0.2316, 0, 0.6949], ["I", "8j", 0.1906, 0.3302, 0.7508]], "relaxed_in": "r²SCAN+rVV10", "starting_structure": "a calculated one from the Alexandria database"}, "ground_state": {"method": "r²SCAN+rVV10", "program": "our DFT code", "energy_above_hull_meV_per_atom": 109, "magnetic_order": "antiferromagnetic"}, "notes_on_the_results": {"notes": ["The remaining notes are on the crystal's structure and ground state.", "r²SCAN puts the filled 5f levels of neptunium too high and the empty ones too low, so the real gap may be much wider than r²SCAN's, as it was by 1.5 to 2 eV in our tests of three dioxides. The ground state leaves out spin–orbit coupling, which may narrow or close its gap."]}, "run_times": {"this_property": ["Our DFT code, r²SCAN+rVV10 single point with Bader charges (16 atoms, 54 k-points, spin-polarised): 3.8 min on 16 vCPUs (Intel Xeon)."]}}